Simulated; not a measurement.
{"series": "recombinative desorption, as the cover of the other sites changes (reaction: Cl* + H* → HCl(g); crystal: Si; face: (001)-2×1; a guest atom: with one Sn atom just under the site; at the two atoms of one dimer (Si–Cl and Si–H))", "what_changes": "the cover of the other sites", "about": "These values are gathered from the members' own records, and the series may have further members that aren't given here. A pair of members is compared in the methods that have both. The methods disagree on it if two put it in opposite orders, each by more than any stated margin, and it's otherwise too close to tell if one is within that margin. Signs are counted likewise. A percentage is null where the mean size is within the margin. Agreement between methods doesn't show that they're right.", "quantities": [{"quantity": "the largest rise on the whole way from the reactants to the products, any desorption included, in eV", "methods_and_checks": ["Plane-wave PAW DFT on slabs in the DFT code, with no zero-point terms. A learned potential proposed the structures, r²SCAN+rVV10 converged them, and any other method is a single point on those. This sort of step missed our check against measurements. Against 6 measured barriers to the desorption of H₂ from Si, Ge and diamond, and of HCl and HBr from Ge, with zero-point terms added and the lowest of our mechanisms for each, r²SCAN+rVV10 was off by 0.33 eV on average (15% of their mean size), and too high in 4. On the same structures the error was 0.34 eV (15%) in HSE06-D3(BJ), 0.43 eV (19%) in rev-vdW-DF2, 0.49 eV (21%) in RPBE. Of 8 differences over 0.3 eV between those cases, r²SCAN+rVV10 had the right sign in 8, and was off by 0.63 eV (39%) on average. Most of the references rest on desorption peaks with an assumed prefactor, and are uncertain by about 15%. The largest misses, on diamond, are each for one mechanism. RPBE has no dispersion term, so can put a state that dispersion binds, as it does a large adsorbed molecule, far too high. The methods' agreement is therefore also counted without it."], "members": [{"member": "H", "note": "No saddle was found.", "r²SCAN+rVV10": 2.97, "HSE06-D3(BJ)": 2.93, "rev-vdW-DF2": 2.71, "RPBE": 2.39}, {"member": "none", "note": "Its own record lists a doubt.", "r²SCAN+rVV10": 2.87, "HSE06-D3(BJ)": 2.79, "rev-vdW-DF2": 2.59, "RPBE": 2.32}], "agreement": {"margin": 0.03, "all methods but RPBE": {"on_each_member's_sign": {"agree": 2, "disagree": 0}, "on_each_pair's_order": {"agree": 1, "disagree": 0}}, "all methods": {"on_each_member's_sign": {"agree": 2, "disagree": 0}, "on_each_pair's_order": {"agree": 1, "disagree": 0}}, "HSE06-D3(BJ) against r²SCAN+rVV10": {"on_each_member's_sign": {"agree": 2, "disagree": 0}, "on_each_pair's_order": {"agree": 1, "disagree": 0}, "mean_difference": -0.06, "mean_absolute_difference_as_percent_of_the_mean_size": 2.1, "mean_absolute_difference_in_changes_between_members_as_percent_of_their_mean_size": 40.0}, "rev-vdW-DF2 against r²SCAN+rVV10": {"on_each_member's_sign": {"agree": 2, "disagree": 0}, "on_each_pair's_order": {"agree": 1, "disagree": 0}, "mean_difference": -0.27, "mean_absolute_difference_as_percent_of_the_mean_size": 9.2, "mean_absolute_difference_in_changes_between_members_as_percent_of_their_mean_size": 20.0}, "RPBE against r²SCAN+rVV10": {"on_each_member's_sign": {"agree": 2, "disagree": 0}, "on_each_pair's_order": {"agree": 1, "disagree": 0}, "mean_difference": -0.565, "mean_absolute_difference_as_percent_of_the_mean_size": 19.3, "mean_absolute_difference_in_changes_between_members_as_percent_of_their_mean_size": 30.0}}}, {"quantity": "the reaction energy, in eV", "methods_and_checks": ["Plane-wave PAW DFT on slabs in the DFT code, with no zero-point terms. A learned potential proposed the structures, r²SCAN+rVV10 converged them, and any other method is a single point on those. This sort of step missed our check against measurements. Against 6 measured barriers to the desorption of H₂ from Si, Ge and diamond, and of HCl and HBr from Ge, with zero-point terms added and the lowest of our mechanisms for each, r²SCAN+rVV10 was off by 0.33 eV on average (15% of their mean size), and too high in 4. On the same structures the error was 0.34 eV (15%) in HSE06-D3(BJ), 0.43 eV (19%) in rev-vdW-DF2, 0.49 eV (21%) in RPBE. Of 8 differences over 0.3 eV between those cases, r²SCAN+rVV10 had the right sign in 8, and was off by 0.63 eV (39%) on average. Most of the references rest on desorption peaks with an assumed prefactor, and are uncertain by about 15%. The largest misses, on diamond, are each for one mechanism. RPBE has no dispersion term, so can put a state that dispersion binds, as it does a large adsorbed molecule, far too high. The methods' agreement is therefore also counted without it."], "members": [{"member": "H", "r²SCAN+rVV10": 2.97, "HSE06-D3(BJ)": 2.93, "rev-vdW-DF2": 2.71, "RPBE": 2.39}, {"member": "none", "note": "Its own record lists a doubt.", "r²SCAN+rVV10": 2.87, "HSE06-D3(BJ)": 2.79, "rev-vdW-DF2": 2.59, "RPBE": 2.28}], "agreement": {"margin": 0.03, "all methods but RPBE": {"on_each_member's_sign": {"agree": 2, "disagree": 0}, "on_each_pair's_order": {"agree": 1, "disagree": 0}}, "all methods": {"on_each_member's_sign": {"agree": 2, "disagree": 0}, "on_each_pair's_order": {"agree": 1, "disagree": 0}}, "HSE06-D3(BJ) against r²SCAN+rVV10": {"on_each_member's_sign": {"agree": 2, "disagree": 0}, "on_each_pair's_order": {"agree": 1, "disagree": 0}, "mean_difference": -0.06, "mean_absolute_difference_as_percent_of_the_mean_size": 2.1, "mean_absolute_difference_in_changes_between_members_as_percent_of_their_mean_size": 40.0}, "rev-vdW-DF2 against r²SCAN+rVV10": {"on_each_member's_sign": {"agree": 2, "disagree": 0}, "on_each_pair's_order": {"agree": 1, "disagree": 0}, "mean_difference": -0.27, "mean_absolute_difference_as_percent_of_the_mean_size": 9.2, "mean_absolute_difference_in_changes_between_members_as_percent_of_their_mean_size": 20.0}, "RPBE against r²SCAN+rVV10": {"on_each_member's_sign": {"agree": 2, "disagree": 0}, "on_each_pair's_order": {"agree": 1, "disagree": 0}, "mean_difference": -0.585, "mean_absolute_difference_as_percent_of_the_mean_size": 20.0, "mean_absolute_difference_in_changes_between_members_as_percent_of_their_mean_size": 10.0}}}]}